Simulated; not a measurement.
{"formula": "PbAl4O7", "space_group": "Pmn2_1", "property": "effective masses", "method": {"name": "r²SCAN without spin–orbit coupling or phonons, as the bare bands' conductivity masses, averaged over each edge's carriers at 300 K", "program": "The DFT code and BoltzTraP2 26.3.1", "known_error": "Without spin–orbit coupling, masses in compounds of Tl, Pb, Bi, Po or At can be far off, and in our tests on two lead chalcogenides were about four times the measured ones or more."}, "notes": ["A carrier's mass is the harmonic mean over directions.", "The distance to the next band is the least at one k-point, among the states within 0.1 eV of the edge.", "Spin–orbit coupling on its heavy atoms can change the masses markedly.", "Coordinates of k are in the reciprocal axes of the conventional cell.", "The remaining notes are on the crystal's structure and ground state.", "The gap in r²SCAN is typically 20 to 30% too narrow, by our tests.", "With spin–orbit coupling a gap in r²SCAN is usually too narrow, so it needn't be nearer the real one than the gap without."], "structure": {"cell": {"a": 12.741, "b": 5.164, "c": 4.938}, "sites": [["Pb", "2a", 0, 0.1661, 0], ["Al", "4b", 0.1199, 0.6733, 0.3793], ["Al", "4b", 0.2475, 0.1739, 0.366], ["O", "2a", 0, 0.7992, 0.2667], ["O", "4b", 0.1312, 0.3441, 0.2949], ["O", "4b", 0.1389, 0.7187, 0.7205], ["O", "4b", 0.2212, 0.8629, 0.2169]], "relaxed_in": "r²SCAN", "starting_structure": "a calculated one from the Alexandria database"}, "values": {"electron_mass_mₑ": 0.66, "electron_masses_by_direction_mₑ": {"along c": 0.63, "along a": 0.67, "along b": 0.69}, "electron_density_of_states_mass_mₑ": 0.65, "effective_density_of_conduction_states_at_300_K_per_cm3": 1.3e+19, "conduction_bottom_at": "Γ", "distance_to_the_next_conduction_band_eV": 0.65, "hole_mass_mₑ": 2.9, "hole_masses_by_direction_mₑ": {"along b": 1.9, "along c": 3.1, "along a": 5.2}, "hole_density_of_states_mass_mₑ": 2.8, "effective_density_of_valence_states_at_300_K_per_cm3": 1.1e+20, "valence_top_at": "zone-boundary point k = (0, 0.5, 0)", "distance_to_the_next_valence_band_eV": 0.0}, "ground_state": {"method": "r²SCAN", "program": "dft", "energy_above_hull_meV_per_atom": 56, "magnetic_order": "none"}, "run_times": {"this_property": ["r²SCAN single point with band energies, 6 runs (24 atoms, 32 k-points): from 10 s (bands at 179 k-points) to 48 s (bands at 320 k-points) on 16 vCPUs, summing to 2.7 min.", "BoltzTraP2, band interpolation and Boltzmann transport (24 atoms, 6 bands, 440 irreducible k-points): 22 s on 4 vCPUs (AMD EPYC).", "Together these used 45 vCPU-minutes."]}}